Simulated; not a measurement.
{"title": "On α-cristobalite SiO₂(101) with 4.9 F per nm², one Si atom takes 1 H in exchange for the surface's halide", "sort": "ligand exchange", "process": "A model of a step in thermal atomic layer etching. Materials and reagents are varied systematically, so this pair needn't be a known or workable etch.", "surface": "α-cristobalite SiO₂(101) with 4.9 F per nm². The reacting atom is one of the top Si atoms, chosen for its bonds to F. It starts with 3 O and 1 F as neighbours, of which 1 F is terminal.", "notation": "Each energy is that of its equation's right side less the left, so it's negative where energy is released. What isn't in square brackets is a gas.", "series": [{"series": "On fluorides and fluorinated surfaces, a metal atom takes 1 H in exchange for the surface's halide", "what_changes": "the surface", "here": "α-cristobalite SiO₂(101) with 4.9 F per nm²"}, {"series": "On α-cristobalite SiO₂(101) with 4.9 F per nm², one Si atom takes 1 of an anionic ligand in exchange for the surface's halide", "what_changes": "the ligand", "here": "H"}], "method": {"slab": "The slab was cut from the bulk crystal, with two sheets of tetrahedra. Its lowest layers are held at the bulk's places, and their cut bonds are capped with H. Its top was annealed with the learned potential PET-MAD-S 1.6, and r²SCAN+rVV10 then chose among several forms. For this record DFT relaxed all but the 40 held atoms of the slab's 104 (Si₃₂H₈O₅₆F₈), in a periodic cell of 12.86 by 12.86 Å at 99° (1.63 nm²) that is 27.5 Å high.", "dft": "Plane-wave PAW DFT in our DFT code, with a cutoff of 570 eV (around which the plane waves fade out), the Γ point alone, Gaussian smearing of 0.02 eV and a dipole correction. Each gas is one molecule in a box, at the same cutoff. Structures were converged on r²SCAN+rVV10's own forces, to 0.03 eV/Å unless a doubt says otherwise, by our optimiser, in which a learned potential only chooses the next point. Each energy is then a single point with a search for lower electronic states, magnetic ones included. The values in HSE06-D3(BJ), rev-vdW-DF2, RPBE and ωB97M-V are such single points on r²SCAN+rVV10's structures, and not those methods' own minima or saddles. RPBE has no dispersion term, so can put a state that dispersion binds, as it does a large adsorbed molecule, far too high.", "search": "Each changed surface was searched with the potential PET-MAD-S 1.6, learned from r²SCAN without spin, with D3(BJ) added, in 144 relaxations from random starts, short hot dynamics, ligands placed anew and hops of anions. Only forms in which every ligand is whole and bonded to the reacting atom, and no other metal atom has moved by over 1.6 Å, were counted. Molecules' shapes and spins were searched with the learned potential OrbMol-v2. DFT relaxed the lowest one or few of each, and its own lowest is given. A lower form may exist."}, "known_errors": ["This sort missed our check against the temperatures at which chlorosilanes and TiCl₄ begin to etch fluoride powders, which tests only an order. Over 17 cases, the energy of an atom's whole removal from one flat face in r²SCAN+rVV10 put 28 of 38 like pairs (74%) in the measured order, where the mark was 75% and chance gives 50%. Those cases rest on seven slabs, and no other ligand or sort of surface was tested.", "A search with twice the effort and another seed led DFT to a form of one of the changed surfaces over 0.1 eV lower in 11 of 46 repeated cases (by up to 1.33 eV). Those repeats were made without any deeper search. On halides, slabs with 1.5 to 2.1 times the atoms changed 12 cases' energies by 0.076 eV on average (2.1% of their mean size), and by at most 0.22. VASP, on the same structures and where it found the same total moments, changed 26 cases' energies by 0.035 eV on average (1.3% of their mean size), and by at most 0.18. A finer k-mesh changed 24 cases' energies by 0.007 eV on average (0.2% of their mean size), and by at most 0.08.", "With two or more ligands on the atom, one search alone can miss a far lower form. ", "Molecules and crystals passed our check of the changes between like cases, against measured or tabulated enthalpies, which include the vibrations that these energies lack. r²SCAN+rVV10's mean errors, with their shares of the enthalpies' mean size, were 0.17 eV (5%) for 19 sublimations of halides, 0.10 eV (9%) for 13 gaseous dimers and adducts, 0.31 eV (33%) for 9 gas reactions that each exchange two to four F for Cl (half of it from InF₃ alone) and 0.33 eV (35%) for 4 reactions that form gaseous acetylacetonates. In the first two groups its values mostly lie above the enthalpies. On r²SCAN+rVV10's structures the four shares were 4, 8, 50 and 52% in HSE06-D3(BJ); 11, 10, 39 and 46% in rev-vdW-DF2; 43, 42, 41 and 53% in RPBE; 4, 5, 35 and 24% in ωB97M-V.", "Energies are electronic ones, extrapolated to no smearing, with no zero-point, thermal or entropy terms and no spin–orbit coupling. They hold for this slab and coverage, and the slab's size wasn't varied for this case.", "These are differences between minima. No barrier was calculated, nor any decomposition of the ligands, and each gas is the one written molecule, though some would condense or form larger ones."], "values": [{"quantity": "energy to take up the last ligand from its acid", "definition": "[the starting surface] + H₂ → [the surface with 1 H on its Si atom and 1 F fewer] + HF", "eV": {"r²SCAN+rVV10": 1.46, "HSE06-D3(BJ)": 1.27, "rev-vdW-DF2": 1.31, "RPBE": 1.16, "ωB97M-V": 1.36}, "agreement": "The 4 methods with dispersion agree on the sign, and span 0.19 eV, or 13% of r²SCAN+rVV10's value. RPBE, without dispersion, has the same sign as r²SCAN+rVV10."}, {"quantity": "energy to take up the last ligand from another reagent", "definition": "[the starting surface] + SiH₄ → [the surface with 1 H on its Si atom and 1 F fewer] + SiH₃F", "eV": {"r²SCAN+rVV10": 0.3, "HSE06-D3(BJ)": 0.27, "rev-vdW-DF2": 0.21, "RPBE": 0.19, "ωB97M-V": 0.25}, "agreement": "The 4 methods with dispersion agree on the sign, and span 0.09 eV, or 30% of r²SCAN+rVV10's value. RPBE, without dispersion, has the same sign as r²SCAN+rVV10."}], "states": {"about": "All of these are r²SCAN+rVV10's, unless a key names another method. An atom's number is its place in the cell, and a bonded neighbour is any atom within about 1.3 times the sum of the covalent radii. A slab's gap and edges are those of the whole thin slab at its k-points, surface states and underside included, so they aren't the material's own. The dipole is the whole cell's, and is positive where its positive end is on top. Numbers differ from state to state. Positions are those of the reacting atom, its ligands and their bonded neighbours, or of the atoms around a vacancy, with the vacuum along +z.", "each": [{"state": "the starting surface", "formula": "Si₃₂H₈O₅₆F₈", "bonded_neighbours_Å": {"Si82": "F102 1.57, O86 1.61, O80 1.61, O58 1.62"}, "bonds_that_tie_it_to_the_surface_Å": {"Si82": [1.61, 1.61, 1.62]}, "bader_charges_e": {"Si82": 3.37}, "gap_eV": {"r²SCAN+rVV10": 7.07, "HSE06-D3(BJ)": 8.23}, "band_edges_from_the_vacuum_eV": {"r²SCAN+rVV10": {"highest_filled": -9.39, "lowest_empty": -2.32}, "HSE06-D3(BJ)": {"highest_filled": -10.29, "lowest_empty": -2.06}}, "dipole_e_Å": -1.07, "positions_Å": "O58 3.66 1.54 11.73; O80 2.19 3.58 12.39; Si82 3.50 2.74 12.79; O86 4.80 3.69 12.83; F102 3.30 2.15 14.23"}, {"state": "the surface with 1 H on its Si atom and 1 F fewer", "formula": "Si₃₂H₉O₅₆F₇", "bonded_neighbours_Å": {"Si82": "H104 1.46, O86 1.62, O80 1.62, O58 1.63"}, "bonds_that_tie_it_to_the_surface_Å": {"Si82": [1.62, 1.62, 1.63]}, "ligands'_bonds_to_metal_atoms_Å": ["H: H104–Si82 1.46"], "rise_from_its_starting_place_Å": 0.05, "bader_charges_e": {"Si82": 3.24, "H104": -0.69}, "gap_eV": {"r²SCAN+rVV10": 7.1, "HSE06-D3(BJ)": 8.25}, "band_edges_from_the_vacuum_eV": {"r²SCAN+rVV10": {"highest_filled": -9.21, "lowest_empty": -2.11}, "HSE06-D3(BJ)": {"highest_filled": -10.1, "lowest_empty": -1.85}}, "dipole_e_Å": -0.91, "positions_Å": "O58 3.66 1.53 11.74; O80 2.19 3.58 12.39; Si82 3.49 2.72 12.84; O86 4.80 3.68 12.84; H104 3.30 2.18 14.19"}, {"state": "H₂", "formula": "H₂", "bonded_neighbours_Å": {"H1": "H2 0.74"}, "bader_charges_e": {"H1": 0.0, "H2": 0.0}}, {"state": "HF", "formula": "HF", "bonded_neighbours_Å": {"H1": "F2 0.92"}, "bader_charges_e": {"H1": 0.72, "F2": -0.72}}, {"state": "SiH₄", "formula": "SiH₄", "bonded_neighbours_Å": {"Si1": "H2 1.48, H4 1.48, H3 1.48, H5 1.48"}, "bader_charges_e": {"Si1": 2.77, "H5": -0.69}}, {"state": "SiH₃F", "formula": "SiH₃F", "bonded_neighbours_Å": {"Si1": "H3 1.48, H2 1.48, H4 1.48, F5 1.60"}, "bader_charges_e": {"Si1": 2.96, "H4": -0.7, "F5": -0.87}}]}, "run_times": ["r²SCAN+rVV10 relaxation in our DFT code, with the learned potential PET-MAD choosing the steps, 2 runs (104 atoms): 38 to 45 s each on 16 vCPUs (AMD EPYC).", "r²SCAN+rVV10 single point in our DFT code, with a search for lower electronic states, 2 runs (104 atoms): 71 to 121 s each on 16 vCPUs (AMD EPYC, Intel Xeon).", "search for low forms with the learned potential PET-MAD and D3(BJ) (104 atoms): 2,280 s on 32 vCPUs (AMD EPYC).", "rev-vdW-DF2 single point in our DFT code, with a search for lower electronic states, 2 runs (104 atoms): 32 to 89 s each on 16 vCPUs (AMD EPYC, Intel Xeon).", "RPBE single point in our DFT code, with a search for lower electronic states, 2 runs (104 atoms): 24 to 25 s each on 16 vCPUs (AMD EPYC).", "HSE06-D3(BJ) single point in our DFT code, with a search for lower electronic states, 2 runs (104 atoms): 127 to 262 s each on 16 vCPUs (AMD EPYC, Intel Xeon).", "ωB97M-V single point in our DFT code, with a search for lower electronic states, 2 runs (104 atoms): 360 to 462 s each on 16 vCPUs (AMD EPYC).", "search for low forms with the learned potential PET-MAD and D3(BJ) (104 atoms): 1,115 s on 16 vCPUs (AMD EPYC).", "search for a molecule's low forms with the learned potential OrbMol-v2, 4 runs (2 to 5 atoms): 13 to 16 s each on 8 vCPUs (AMD EPYC).", "r²SCAN+rVV10 relaxation of a molecule in our DFT code, with the learned potential OrbMol-v2 choosing the steps, 4 runs (2 to 5 atoms): 10 to 37 s each on 16 vCPUs (AMD EPYC).", "r²SCAN+rVV10 single point of a molecule in our DFT code, with a search for lower electronic states, 4 runs (2 to 5 atoms): 32 to 86 s each on 8 vCPUs (AMD EPYC).", "rev-vdW-DF2 single point of a molecule in our DFT code, with a search for lower electronic states, 4 runs (2 to 5 atoms): 16 to 39 s each on 8 vCPUs (AMD EPYC).", "RPBE single point of a molecule in our DFT code, with a search for lower electronic states, 4 runs (2 to 5 atoms): 8 to 12 s each on 8 vCPUs (AMD EPYC).", "HSE06-D3(BJ) single point of a molecule in our DFT code, with a search for lower electronic states, 4 runs (2 to 5 atoms): 19 to 42 s each on 8 vCPUs (AMD EPYC).", "ωB97M-V single point of a molecule in our DFT code, with a search for lower electronic states, 4 runs (2 to 5 atoms): 66 to 215 s each on 8 vCPUs (AMD EPYC)."]}